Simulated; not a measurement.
{"material": "Nb2OsB2", "space_group": "P4/mnc (128)", "method": "Plane-wave PAW DFT in our DFT code, on a perfect, fully ordered crystal, which may really be disordered, or stable only at another pressure or temperature. The main method, r²SCAN, relaxed it at 0 K within its space group, and searched its primitive cell for a lower electronic or magnetic state. Its Fermi surface is in r²SCAN, PBEsol, LAK (the meta-GGA of Lebeda, Aschebrock and Kümmel), HSE06 and r²SCAN with spin–orbit coupling, all from that structure and any moments, with no further search. Spin–orbit coupling is left out unless it's named. The interpolated bands were cut into sheets at a row of energies, for a thermal mean at 295 K, and Chambers's formula was summed over the electrons' semiclassical orbits on them, without magnetic breakdown. Except in any section on phonons, the scattering isn't calculated. Every state is assumed to have either the same mean free path λ or the same relaxation time, whose size then cancels from the weak-field Hall coefficient. In r²SCAN, PBEsol and r²SCAN with spin–orbit coupling the sheets are the program's coarser ones, since the run with the usual ones failed. The Hall tensors for assumed scattering in r²SCAN, PBEsol and r²SCAN with spin–orbit coupling, at 295 K, and any bands' parts of them, come instead from further runs, in which our own code summed the weak-field limit of Chambers's formula over the sheets' triangles, with no orbits. Those sheets were cut at the usual accuracy, though in PBEsol and r²SCAN with spin–orbit coupling without the program's optional refinement.", "definitions": "The Hall tensor R is that of E = (R B) × J, and is negative for electrons. Its mean is a third of its trace. The Hall density is 1/|eR|, from that mean, and counts the carriers only for a single round pocket. ρλ is the resistivity times an equal path, and its mean is that of the mean conductivity. The Hall mobility is the size of the mean R over the mean resistivity, so in an anisotropic metal it mixes directions. It's left out where the anisotropy is extreme, or puts it above the mobility for every choice of axes. The ballistic conductance is per area of the named plane. x lies along a, y in the plane of a and b, and z at right angles to both.", "tests": "Our tests, as shares of a Hall tensor's largest component (or of 0.5e-10 m³/C, if that is more), for assumed scattering: in the main method, finer meshes and sheets moved about 4,000 metals' tensors at 0 K by a median 0.3%, about one in 100 by over 10%, and the worst by 56%. Our own sum over the triangles stands in for the orbits where the usual sheets failed, where ρλ differs over tenfold between directions, or where the tensors at 0 and 295 K lie very far apart. In PBEsol, VASP with BoltzTraP2 repeated 131 cells of up to 8 atoms within a median 2.5% for equal paths and 5% for equal times, though a tenth were over about 20% off, and the worst 73%. The finer settings moved the mean transverse magnetoresistance at 100 T nm by a median 0.3% of itself and up to 20%, where it's over 0.001%. HSE06's k-mesh is twice as coarse as the others', and neither it nor the phonons' meshes were tested.", "lab_check": "Our Hall coefficients missed their lab check, which was fixed beforehand for equal paths. In 15 nonmagnetic compounds at room temperature, two of them silicides and none an aluminide, the main method's differed from the measured ones by a median 59%, with one sign wrong, and 5 of 14 elements' signs were wrong too. For equal times the compounds' differed by 57%, with no sign wrong. With the phonons' own scattering they differed by 39%, with no sign wrong, in the 14 that gave a value. Most of the measurements are of films or were read off figures, and three doubtful ones were left out. Other studies of three of our worst misses, which we looked for only afterwards, differ from those used by up to tenfold and lie nearer to ours, so these figures may overstate our errors up to twofold.", "doubts": ["Some of these results are doubtful; see the notes after them."], "with_the_phonons'_scattering": "Its phonons weren't calculated, so its stability is unchecked too.", "Hall_coefficient_at_295_K_for_assumed_scattering_1e-10_m3_C": {"r²SCAN": {"equal_mean_free_paths": {"field along a": 5.02, "field along c": -5.43, "mean": 1.54}, "equal_relaxation_times": {"field along a": 4.21, "field along c": -6.91, "mean": 0.506}}, "PBEsol": {"equal_mean_free_paths": {"field along a": 4.62, "field along c": -4.31, "mean": 1.65}, "equal_relaxation_times": {"field along a": 3.7, "field along c": -5.99, "mean": 0.472}}, "LAK": {"equal_mean_free_paths": {"field along a": 5.35, "field along c": -7.13, "mean": 1.19}, "equal_relaxation_times": {"field along a": 4.52, "field along c": -7.83, "mean": 0.403}}, "HSE06": {"equal_mean_free_paths": {"field along a": 5.26, "field along c": -5.57, "mean": 1.65}, "equal_relaxation_times": {"field along a": 4.83, "field along c": -7.41, "mean": 0.75}}, "r²SCAN with spin–orbit coupling": {"equal_mean_free_paths": {"field along a": 6.38, "field along c": -9.48, "mean": 1.1}, "equal_relaxation_times": {"field along a": 5.22, "field along c": -10.1, "mean": 0.114}}}, "its_mean_for_equal_paths": {"sign": "All 5 methods with a value have it positive, though they share that assumption.", "range_across_methods_1e-10_m3_C": 0.55, "as_percent_of_their_mean_size": 39.0}, "from_that_mean": {"r²SCAN": {"sign": "as of holes", "Hall_density_1e22_per_cm3": 4.06, "Hall_density_per_atom": 0.485, "Hall_mobility_for_each_nm_of_path_cm2_V_s": 0.873}, "PBEsol": {"sign": "as of holes", "Hall_density_1e22_per_cm3": 3.79, "Hall_density_per_atom": 0.453, "Hall_mobility_for_each_nm_of_path_cm2_V_s": 0.953}, "LAK": {"sign": "as of holes", "Hall_density_1e22_per_cm3": 5.25, "Hall_density_per_atom": 0.628, "Hall_mobility_for_each_nm_of_path_cm2_V_s": 0.65}, "HSE06": {"sign": "as of holes", "Hall_density_1e22_per_cm3": 3.78, "Hall_density_per_atom": 0.451, "Hall_mobility_for_each_nm_of_path_cm2_V_s": 0.834}, "r²SCAN with spin–orbit coupling": {"sign": "as of holes", "Hall_density_1e22_per_cm3": 5.69, "Hall_density_per_atom": 0.68, "Hall_mobility_for_each_nm_of_path_cm2_V_s": 0.548}}, "by_band_in_r²SCAN_for_equal_paths": {"about": "The bands near the Fermi level, upwards in energy, but for those with next to no part. Two that a screw axis sticks together on a face of the zone count as one.", "bands": [{"percent_of_the_conductivity": 54.9, "part_of_the_mean_Hall_coefficient_1e-10_m3_C": 7.07}, {"percent_of_the_conductivity": 43.3, "part_of_the_mean_Hall_coefficient_1e-10_m3_C": -5.13}, {"percent_of_the_conductivity": 1.7, "part_of_the_mean_Hall_coefficient_1e-10_m3_C": -0.407}]}, "magnetoresistance": {"about": "The rise of the resistivity in a field, in % and to no finer than 0.001, for equal paths. It depends only on the field times the path. A mean is over fields and currents along x, y and z. These values have no lab check.", "transverse_mean": {"r²SCAN": {"100 T nm": 3.7, "1000 T nm": 91.0}, "PBEsol": {"100 T nm": 4.0, "1000 T nm": 95.0}, "LAK": {"100 T nm": 3.6, "1000 T nm": 86.0}, "HSE06": {"100 T nm": 4.1, "1000 T nm": 91.0}, "r²SCAN with spin–orbit coupling": {"100 T nm": 3.2, "1000 T nm": 86.0}}, "longitudinal_mean": {"r²SCAN": {"100 T nm": 1.8, "1000 T nm": 28.0}, "PBEsol": {"100 T nm": 1.9, "1000 T nm": 28.0}, "LAK": {"100 T nm": 1.8, "1000 T nm": 28.0}, "HSE06": {"100 T nm": 2.0, "1000 T nm": 30.0}, "r²SCAN with spin–orbit coupling": {"100 T nm": 1.4, "1000 T nm": 21.0}}, "in_r²SCAN_at_100_T_nm": {"field along x": {"current along x": 2.3, "current along y": 3.9, "current along z": 2.9}, "field along y": {"current along x": 3.9, "current along y": 2.3, "current along z": 2.9}, "field along z": {"current along x": 4.4, "current along y": 4.4, "current along z": 0.95}}}, "Fermi_surface": {"r²SCAN": {"rho_lambda_1e-16_ohm_m2": {"along a": 18.2, "along c": 16.4, "mean": 17.6}, "mean_speed_1e5_m_s": 3.24, "ballistic_conductance_1e15_S_m2": {"(001)": 0.424, "(100)": 0.414, "(110)": 0.41, "(101)": 0.432, "(111)": 0.427}}, "PBEsol": {"rho_lambda_1e-16_ohm_m2": {"along a": 17.6, "along c": 16.7, "mean": 17.3}, "mean_speed_1e5_m_s": 3.08, "ballistic_conductance_1e15_S_m2": {"(001)": 0.422, "(100)": 0.428, "(110)": 0.424, "(101)": 0.439, "(111)": 0.436}}, "LAK": {"rho_lambda_1e-16_ohm_m2": {"along a": 19.3, "along c": 16.5, "mean": 18.3}, "mean_speed_1e5_m_s": 3.32, "ballistic_conductance_1e15_S_m2": {"(001)": 0.418, "(100)": 0.394, "(110)": 0.391, "(101)": 0.418, "(111)": 0.411}}, "HSE06": {"rho_lambda_1e-16_ohm_m2": {"along a": 20.5, "along c": 18.5, "mean": 19.8}, "mean_speed_1e5_m_s": 3.94, "ballistic_conductance_1e15_S_m2": {"(001)": 0.375, "(100)": 0.367, "(110)": 0.365, "(101)": 0.385, "(111)": 0.38}}, "r²SCAN with spin–orbit coupling": {"rho_lambda_1e-16_ohm_m2": {"along a": 22.0, "along c": 16.9, "mean": 20.0}, "mean_speed_1e5_m_s": 2.92, "ballistic_conductance_1e15_S_m2": {"(001)": 0.396, "(100)": 0.348, "(110)": 0.346, "(101)": 0.385, "(111)": 0.375}}}, "at_0_K": {"Hall_coefficient_1e-10_m3_C": {"r²SCAN": {"equal_mean_free_paths": {"field along a": 6.78, "field along c": -6.92, "mean": 2.22}, "equal_relaxation_times": {"field along a": 5.35, "field along c": -6.59, "mean": 1.37}}}, "largest_change_of_a_component_with_finer_meshes_and_sheets_in_r²SCAN": {"equal_mean_free_paths": {"1e-10_m3_C": 0.027, "percent_of_the_largest_component": 0.4}, "equal_relaxation_times": {"1e-10_m3_C": 0.19, "percent_of_the_largest_component": 2.8}}}, "copper_calculated_likewise": {"Hall_coefficient_at_295_K_1e-10_m3_C": {"with_the_phonons'_scattering": {"r²SCAN": -0.399, "PBEsol": -0.389, "RPBE": -0.477}, "equal_mean_free_paths": {"r²SCAN": -0.357, "PBEsol": -0.358, "LAK": -0.35, "HSE06": -0.375}, "equal_relaxation_times": {"r²SCAN": -0.452, "PBEsol": -0.453, "LAK": -0.444, "HSE06": -0.472}}, "transverse_magnetoresistance_at_100_T_nm_percent": {"r²SCAN": 0.027, "PBEsol": 0.027, "LAK": 0.027, "HSE06": 0.028}}, "structure_in_r²SCAN": {"conventional_cell": {"lengths_A": [5.8994, 5.8994, 6.8637], "angles_deg": [90.0, 90.0, 90.0]}, "primitive_vectors_A": [[5.8994, 0.0, 0.0], [0.0, 5.8994, 0.0], [0.0, 0.0, 6.8637]], "fractional_sites": [["Nb", 0.1644, 0.3136, 0.0], ["Nb", 0.8356, 0.6864, 0.0], ["Nb", 0.6864, 0.1644, 0.0], ["Nb", 0.3136, 0.8356, 0.0], ["Nb", 0.3356, 0.8136, 0.5], ["Nb", 0.6644, 0.1864, 0.5], ["Nb", 0.8136, 0.6644, 0.5], ["Nb", 0.1864, 0.3356, 0.5], ["Os", 0.0, 0.0, 0.2799], ["Os", 0.5, 0.5, 0.2201], ["Os", 0.0, 0.0, 0.7201], ["Os", 0.5, 0.5, 0.7799], ["B", 0.1139, 0.6139, 0.25], ["B", 0.8861, 0.3861, 0.25], ["B", 0.3861, 0.1139, 0.25], ["B", 0.6139, 0.8861, 0.25], ["B", 0.8861, 0.3861, 0.75], ["B", 0.1139, 0.6139, 0.75], ["B", 0.6139, 0.8861, 0.75], ["B", 0.3861, 0.1139, 0.75]]}, "notes_on_the_results": {"doubts": ["In HSE06 the program warned of a possible lower state, with a gap or unpaired spins, though true metals can get that warning too. None was searched for.", "In r²SCAN its bands' parts of the mean Hall coefficient for equal paths nearly cancel, so unequal scattering could change even its sign."]}, "run_times": ["r²SCAN relaxation of the crystal, with a search for lower electronic states, in our DFT code (20 atoms): 162 s on 32 vCPUs (AMD EPYC).", "r²SCAN Fermi sheets at 295 K, with their orbits in a magnetic field, in our DFT code, in which at least one calculation stopped for want of memory: 148 s on 16 vCPUs (Intel Xeon).", "r²SCAN Fermi sheets at 295 K, with their orbits in a magnetic field, in our DFT code (20 atoms): 110 s on 16 vCPUs (AMD EPYC 9755).", "r²SCAN Fermi sheets at 0 K, with their orbits in a magnetic field, in our DFT code, 2 runs (20 atoms): 79 to 185 s each on 16 vCPUs (Intel Xeon).", "PBEsol Fermi sheets at 295 K, with their orbits in a magnetic field, in our DFT code, in which at least one calculation stopped for want of memory: 203 s on 16 vCPUs (AMD EPYC 9755).", "PBEsol Fermi sheets at 295 K, with their orbits in a magnetic field, in our DFT code (20 atoms): 61 s on 16 vCPUs (AMD EPYC 9755).", "LAK Fermi sheets at 295 K, with their orbits in a magnetic field, in our DFT code (20 atoms): 394 s on 16 vCPUs (AMD EPYC 9755).", "HSE06 Fermi sheets at 295 K, with their orbits in a magnetic field, in our DFT code (20 atoms): 322 s on 16 vCPUs (Intel Xeon).", "r²SCAN with spin–orbit coupling Fermi sheets at 295 K, with their orbits in a magnetic field, in our DFT code, in which at least one calculation stopped for want of memory: 396 s on 16 vCPUs (AMD EPYC 9755).", "r²SCAN with spin–orbit coupling Fermi sheets at 295 K, with their orbits in a magnetic field, in our DFT code (20 atoms): 199 s on 16 vCPUs (Intel Xeon).", "r²SCAN Fermi sheets at 295 K, for the sum over their triangles, in our DFT code (20 atoms): 799 s on 16 vCPUs (Intel Xeon).", "PBEsol Fermi sheets at 295 K, for the sum over their triangles, in our DFT code (20 atoms): 32 s on 16 vCPUs (AMD EPYC).", "r²SCAN with spin–orbit coupling Fermi sheets at 295 K, for the sum over their triangles, in our DFT code (20 atoms): 130 s on 16 vCPUs (AMD EPYC)."]}